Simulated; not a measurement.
{"formula": "Ca4RhPd", "space_group": "C2/c", "property": "electric field gradients and quadrupole couplings", "method": {"name": "r²SCAN", "program": "our DFT code", "known_error": "In our tests on 74 crystals, 83 quadrupole couplings of various elements lay typically 10% from the measured ones, and within 25% four times in five, though small ones can be far off."}, "notes": ["The gradients are for atoms at rest. Vzz is the tensor's principal value of largest size. A coupling is the size of eQVzz/h, for the isotope's tabulated quadrupole moment Q (Stone, IAEA, INDC(NDS)-0833, 2021). A site's number counts its element's sites in the structure's order.", "The gradient at Pd is what is left of large parts that cancel. In our repeats of gradients over 0.3 × 10²¹ V/m² that passed our other checks, our DFT code's and VASP's sizes differed by over a quarter at 3 of 36 sites of Pd and 12 of 55 of Pt."], "caution": "Some of these results are doubtful; see the notes after them.", "structure": {"cell": {"a": 9.182, "b": 13.472, "c": 6.406, "beta": 123.7}, "sites": [["Ca", "8f", 0.1253, 0.175, 0.0945], ["Ca", "8f", 0.2024, 0.4409, 0.2676], ["Rh", "4e", 0, 0.0023, 0.25], ["Pd", "4e", 0, 0.6374, 0.25]], "relaxed_in": "r²SCAN", "starting_structure": "a calculated one from the Alexandria database"}, "values": {"sites": {"Ca1": {"Vzz_1e21_V_per_m2": -1.64, "asymmetry": 0.66, "Vzz_axis": "at 13° to its shortest bond (to Rh)", "isotope": "43Ca", "quadrupole_coupling_size_MHz": 1.61, "highest_NQR_line_MHz": 0.33}, "Ca2": {"Vzz_1e21_V_per_m2": -2.39, "asymmetry": 0.75, "Vzz_axis": "towards a neighbouring Rh", "isotope": "43Ca", "quadrupole_coupling_size_MHz": 2.35, "highest_NQR_line_MHz": 0.474}, "Rh": {"Vzz_1e21_V_per_m2": -10.2, "asymmetry": 0.39}, "Pd": {"Vzz_1e21_V_per_m2": 4.21, "asymmetry": 0.58, "isotope": "105Pd", "quadrupole_coupling_size_MHz": 67.1, "highest_NQR_line_MHz": 19.0}}}, "ground_state": {"method": "r²SCAN", "program": "our DFT code", "energy_above_hull_meV_per_atom": 0, "magnetic_order": "none"}, "notes_on_the_results": {"notes": ["At Rh and Pd, a coarser mesh of k-points may change the gradient by up to a quarter, or by 0.04 × 10²¹ V/m² where it is small."]}, "run_times": {"this_property": ["Our DFT code, r²SCAN single point with electric field gradients, 2 runs (12 atoms): 13 s (288 k-points) and 24 s (588 k-points) on 16 vCPUs (AMD EPYC)."]}}